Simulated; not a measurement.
{"formula": "C7H9CuNO7P2", "space_group": "P-1", "property": "magnetic ground state among collinear orders", "method": {"name": "r²SCAN+rVV10", "program": "dft", "known_error": "On insulators without a U in our tests, it told rightly whether a magnet has a net moment or is an antiferromagnet in 124 of 135, missed measured ordered moments by 0.4 μB on average, and gave an order to 9 of 22 that really have none. Its competing phases and elements may have used one too. Put on one zero, their energies agreed within 0.13 meV per atom in nine of ten, but about one magnetic run in fifty ended in another state."}, "notes": ["The moments are spins alone, and a site's is that within a sphere whose radius is about 0.4 of its atom's shortest bond.", "A label such as O1 counts that element's sites, in the structure's order.", "r²SCAN binds monovalent Cu in oxides too weakly against divalent Cu and the metal, by about 0.1 eV for each Cu atom in our test against measurement. So it makes Cu₂O unstable against CuO and Cu, though the real one is stable.", "Without a U, the gap in r²SCAN+rVV10 of a compound with moments on an open d shell can be several times too narrow."], "caution": "Some of these results are doubtful; see the notes after them.", "values": {"magnetic_order": "antiferromagnetic", "kind_of_order_is_decided_in_this_method": true, "net_moment_μB_per_formula_unit": 0.0, "site_moments_μB": {"Cu": [0.68, -0.68], "O1": [0.05, -0.05], "O2": [0.06, -0.06], "O4": [0.06, -0.06], "O5": [0.06, -0.06]}, "list_of_orders": [{"order": "spins opposed in all of the Cu–Cu pairs at 2.78 Å, none at 3.07 Å, none at 8.41 Å and none at 10.11 Å", "energy_meV_per_magnetic_atom": -10.0}, {"order": "spins opposed in all of the Cu–Cu pairs at 2.78 Å, none at 3.07 Å, none at 8.41 Å and all at 10.11 Å", "energy_meV_per_magnetic_atom": -10.0}, {"order": "spins opposed in all of the Cu–Cu pairs at 2.78 Å, none at 3.07 Å, all at 8.41 Å and all at 10.11 Å", "energy_meV_per_magnetic_atom": -10.0}, {"order": "spins opposed in all of the Cu–Cu pairs at 2.78 Å, none at 3.07 Å, all at 8.41 Å and none at 10.11 Å", "energy_meV_per_magnetic_atom": -10.0}, {"order": "the ground state's order (spins opposed in all of the Cu–Cu pairs at 2.78 Å, all at 3.07 Å, all at 8.41 Å and all at 10.11 Å)", "energy_meV_per_magnetic_atom": -9.9}, {"order": "parallel spins", "energy_meV_per_magnetic_atom": 0}]}, "structure": {"cell": {"a": 5.36, "b": 9.699, "c": 10.448, "alpha": 108.72, "beta": 100.15, "gamma": 101.27}, "sites": [["N", "2i", 0.0576, 0.1523, 0.2098], ["H", "2i", -0.0061, 0.9451, 0.7706], ["H", "2i", 0.0842, 0.5164, 0.7159], ["H", "2i", 0.0778, 0.602, 0.1394], ["H", "2i", 0.1332, 0.2406, 0.7713], ["H", "2i", 0.1991, 0.7641, 0.681], ["H", "2i", 0.2852, 0.5355, 0.0343], ["H", "2i", 0.3137, 0.0719, 0.0966], ["H", "2i", 0.2825, 0.4194, 0.4794], ["H", "2i", 0.4513, 0.3095, 0.0535], ["Cu", "2i", 0.2392, 0.9357, 0.4908], ["C", "2i", 0.0116, 0.3966, 0.2435], ["C", "2i", 0.0566, 0.7381, 0.7372], ["C", "2i", 0.1969, 0.4184, 0.1678], ["C", "2i", 0.2367, 0.1683, 0.1367], ["C", "2i", 0.2529, 0.5612, 0.1388], ["C", "2i", 0.3105, 0.3018, 0.1151], ["C", "2i", 0.4929, 0.6929, 0.2347], ["P", "2i", 0.4168, 0.8682, 0.2196], ["P", "2i", 0.4315, 0.2749, 0.5795], ["O", "2i", 0.1872, 0.1407, 0.5073], ["O", "2i", 0.1865, 0.8861, 0.291], ["O", "2i", 0.2823, 0.3322, 0.8143], ["O", "2i", 0.3321, 1.0038, 0.6919], ["O", "2i", 0.3316, 0.7436, 0.4783], ["O", "2i", 0.3451, 0.849, 0.0696], ["O", "2i", 0.3578, 0.4239, 0.5727]], "relaxed_in": "r²SCAN+rVV10", "starting_structure": "a measured one from the Crystallography Open Database"}, "ground_state": {"method": "r²SCAN+rVV10", "program": "dft", "energy_above_hull_meV_per_atom": 208}, "notes_on_the_results": {"notes": ["By their coarse meshes of k-points, the list's energies can be several meV off.", "The crystal's relaxation moved far from the starting structure.", "Its cell's c ends 6% longer than in the measured structure from which it began, which is beyond the usual error.", "Spins are opposed in all of the Cu–Cu pairs at 2.78 Å and in all at 3.07 Å. The spins form alternating (1 0 −1) layers, 2.5 Å apart.", "This is the lowest state found from 22 collinear starts. The list's distances and energies, per Cu, are from rougher runs with fewer k-points, on the structure relaxed from parallel spins. With the two compared states relaxed and with the full k-points, this state lies 9.9 meV per Cu below parallel spins. The order that is lowest in the list has no final run to set against this one, so the pattern of the opposed spins is in doubt. The list leaves out further states, from −9.9 up."]}}